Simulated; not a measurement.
{"material": "amorphous Sn₅₂Ga₂₄Zn₂₄ oxide", "nominal_atomic_percent": {"Ga": 9.09, "O": 62.12, "Sn": 19.7, "Zn": 9.09}, "how_its_cells_were_made": "The learned potential PET-MAD-S 1.6 cooled 6 melts of about 100 atoms (starting temperature 3000 to 3800 K) at 67 to 83 K/ps, with its pressure corrected to DFT's, to 45% of their starting temperature, and then to 300 K in a few ps. VASP, in r²SCAN+rVV10 without spin, then relaxed each glass's atoms and volume at 0 K. Springs kept the hot anions from pairing. So fast a quench leaves more disorder than a real glass has, and the composition may really crystallise or unmix.", "cell": "Number 5 of 6. One cell's values scatter about the glass's.", "atoms_in_the_cell": {"Ga": 10, "O": 62, "Sn": 19, "Zn": 9}, "structure": {"method": "A learned potential's quench, last relaxed in r²SCAN+rVV10 by our DFT code.", "cubic_cell_side_angstrom": 10.671, "positions_angstrom": {"Ga": [[2.83, 9.44, 1.48], [8.67, 9.19, 5.32], [6.47, 0.55, 0.53], [2.12, 6.67, 0.41], [9.54, 6.04, 5.37], [2.72, 1.42, 0.71], [2.26, 2.86, 7.48], [7.17, 0.64, 6.46], [5.45, 1.89, 8.01], [7.89, 2.66, 10.02]], "O": [[0.77, 8.1, 7.72], [6.32, 1.78, 9.62], [3.18, 10.02, 5.48], [1.51, 0.07, 7.52], [4.05, 2.65, 0.53], [10.27, 10.23, 5.54], [5.17, 10.12, 10.66], [0.17, 5.01, 8.63], [5.21, 0.65, 4.25], [6.34, 2.34, 6.42], [7.32, 3.96, 0.68], [0.92, 1.96, 1.0], [5.78, 7.99, 8.03], [5.77, 5.23, 5.85], [3.09, 7.48, 6.21], [0.64, 6.14, 5.72], [3.95, 8.56, 3.0], [5.51, 0.11, 7.37], [6.34, 1.74, 1.97], [8.92, 2.88, 3.48], [3.57, 7.88, 0.56], [2.8, 6.03, 9.18], [3.0, 2.32, 5.82], [6.61, 4.29, 3.38], [10.24, 4.12, 1.52], [8.76, 4.5, 6.04], [9.17, 8.73, 3.5], [5.38, 5.4, 9.37], [7.57, 10.63, 4.73], [4.67, 5.07, 1.21], [1.17, 8.52, 4.4], [2.56, 4.62, 6.75], [8.46, 6.24, 1.13], [8.39, 6.87, 9.0], [0.9, 9.68, 1.69], [8.31, 9.83, 7.15], [8.3, 7.39, 5.83], [9.75, 2.7, 9.56], [9.39, 5.83, 3.55], [3.46, 8.9, 8.56], [2.49, 10.48, 10.51], [1.16, 3.97, 3.78], [2.1, 2.92, 9.37], [0.42, 2.53, 7.09], [6.31, 7.4, 0.36], [7.77, 4.16, 8.78], [6.93, 9.86, 2.09], [1.76, 6.89, 2.31], [5.75, 8.57, 5.39], [6.47, 7.43, 3.15], [2.0, 4.8, 0.59], [10.44, 10.42, 9.35], [8.64, 1.73, 7.3], [1.24, 1.06, 3.91], [9.05, 8.92, 0.51], [4.25, 3.26, 8.21], [3.7, 5.7, 3.98], [3.81, 2.91, 3.45], [0.95, 7.86, 10.32], [3.29, 0.43, 2.23], [8.3, 1.02, 0.28], [9.68, 0.66, 2.53]], "Sn": [[1.63, 6.27, 7.49], [8.37, 4.54, 2.39], [5.71, 9.54, 3.65], [7.22, 5.69, 10.14], [3.29, 1.0, 4.27], [2.71, 7.38, 4.15], [2.89, 4.11, 4.81], [0.15, 2.48, 2.89], [10.01, 0.02, 0.6], [0.17, 9.96, 3.53], [5.25, 3.38, 2.12], [3.72, 4.31, 10.03], [4.44, 9.09, 6.79], [0.54, 3.75, 10.37], [9.47, 3.69, 7.7], [4.99, 8.39, 9.83], [10.25, 0.6, 7.38], [7.97, 8.08, 1.93], [1.58, 9.41, 9.09]], "Zn": [[7.69, 8.08, 7.72], [9.82, 7.57, 9.95], [4.97, 6.82, 1.93], [1.45, 9.22, 6.18], [5.31, 4.95, 7.55], [7.79, 1.2, 3.18], [6.42, 6.76, 5.04], [6.99, 3.8, 5.34], [0.52, 5.57, 2.78]]}}, "density": {"method": "The volume that VASP's r²SCAN+rVV10 gave after the learned potential's quench.", "known_error": "It was 4% from the measured density (root mean square) in 45 oxide glasses and dense films.", "g_per_cm3": 6.2}, "thermal_conductivity": {"method": "Calculated by the harmonic theory of Allen and Feldman, in r²SCAN+rVV10 without spin, by our plane-wave PAW DFT code. That relaxed the cell's atoms again at its volume, to 0.003 eV/Å, and found its force constants by perturbation theory, at 500 eV and Γ. They were interpolated to 4×4×4 wavevectors, with the long-ranged forces of the Born charges. A mode's diffusivity sums its couplings to the others by the heat flux, and we gave that sum's delta function a Gaussian's standard deviation of 1.1 meV, which is four spacings of the lower half of the modes. The modes have Bose–Einstein statistics, and the structure is frozen at every temperature. Anharmonicity, the long free paths of sound waves, any electrons' heat and a film's interfaces are left out.", "known_error": "It usually reads low, and it failed its check on films. For about 55 bulk oxide glasses at room temperature, it gave a median 0.8 of the measured value, and 0.65 to 1.1 for eight in ten. About a quarter of those were measured as diffusivities, which we multiplied by our own heat capacities. For 19 oxide and nitride films the median was 0.8 too, but that range was 0.5 to 1.6, and it predicted the changes between one laboratory's films no better than assuming none. In–Zn and In–Ga–Zn oxides read 0.45 to 0.75, and no oxide of Hf or Zr could be checked. Other temperatures are nearly unchecked, and the cold values can be much lower still, as Si₃N₄'s was at 100 K.", "at_300_k_w_per_m_k": 0.834, "along_x_y_and_z_at_300_k_w_per_m_k": [0.825, 0.826, 0.85], "by_temperature_w_per_m_k": {"100 K": 0.451, "150 K": 0.604, "200 K": 0.709, "250 K": 0.782, "300 K": 0.834, "400 K": 0.896, "500 K": 0.93, "600 K": 0.951}}, "dielectric_response": {"method": "Perturbation theory in r²SCAN+rVV10 by our DFT code, on a shifted 2×2×2 mesh, with the ions' part from the harmonic modes at Γ. One soft mode can dominate that part in a cell.", "known_error": "These weren't themselves checked against measurements. In 356 oxide cells both constants were a median 2% above those of a method in VASP, whose static constant erred by about 25% against measured oxides. That one was 1.6 to 1.8 times too high for five of nine films with much La or Zr, and only 0.4 to 0.6 of the four highest measured constants, those of Nb₂O₅, SrTa₂O₆, LaLuO₃ and a bismuth borate.", "electronic_dielectric_constant": 4.14, "static_dielectric_constant": 15.9, "mean_born_charges_e": {"Ga": 3.05, "O": -2.06, "Sn": 4.08, "Zn": 2.18}}, "run_times": ["r²SCAN+rVV10 relaxation, perturbation theory with a field and Allen–Feldman sums in our DFT code (100 atoms): 718 s on 16 vCPUs (AMD EPYC)."]}